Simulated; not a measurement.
{"formula": "MgNb3Ir4", "space_group": "P4/mmm", "property": "optical response and colour of a metal", "method": {"name": "r²SCAN", "program": "dft", "known_error": "In our tests on 21 metals, its reflectance near 633 nm missed the measured one by 4 percentage points in the median, but by 19 to 28 in copper, TiN and AuAl₂, and in an earlier test by 38 in VN."}, "notes": ["The spectrum is that of independent particles, without local fields or spin–orbit coupling. The free electrons' damping isn't calculated, but taken as 0.1 eV. The transitions between bands are smeared by 0.1 eV, and their lifetimes, which would smooth peaks and dips, are left out.", "A reflectance is a flat surface's at normal incidence, and the colour is that of its mirror reflection in daylight. They and ε are means over polarisations. The film is free-standing and has that mean ε, and the sunlight is AM1.5G. The sphere is far smaller than the wavelength, and a value for a range is a mean over photon energy.", "The lowest plasmon is taken as the first energy at which ε₁ rises through zero with an ε₂ under 2, or under 5 if that zero is sharp. The strongest peak of energy loss can lie far higher. Over 8 eV ε₁ often grazes zero, so the plasmon can be many eV wide, and another zero could have counted. Its energy hasn't been tested against measurement."], "structure": {"cell": {"a": 2.915, "c": 14.755}, "sites": [["Mg", "1a", 0, 0, 0], ["Nb", "1b", 0, 0, 0.5], ["Nb", "2g", 0, 0, 0.2415], ["Ir", "2h", 0.5, 0.5, 0.122], ["Ir", "2h", 0.5, 0.5, 0.3716]], "relaxed_in": "r²SCAN", "starting_structure": "a calculated one from the Alexandria database"}, "values": {"unscreened_plasma_energy_of_free_electrons_eV": 6.58, "least_unscreened_plasma_energy_over_polarisations_eV": 6.03, "polarisation_of_plasmon_and_onset": "across c", "lowest_plasmon_eV": 13.29, "interband_onset_eV": null, "reflectance_percent": {"450 nm": 59, "550 nm": 58, "633 nm": 54, "650 nm": 54}, "permittivity_at_633_nm": {"ε1": 9.3, "ε2": 27}, "interband_ε2": {"0.5 eV": 59, "0.75 eV": 32, "1 eV": 14, "1.25 eV": 9.8, "1.5 eV": 14, "2 eV": 27, "3 eV": 22, "5 eV": 14}, "colour_CIELAB": {"L*": 80, "a*": -2, "b*": -1, "C*": 3}, "sunlight_absorbed_by_an_opaque_piece_percent": 37, "daylight_through_a_10_nm_film_percent": 14, "width_of_hyperbolic_range_eV": 0.0, "absorption_of_a_small_sphere_in_water_um2_per_um3": {"400 to 700 nm": 9.7, "700 to 1350 nm": 6.2}, "mean_interband_ε2_from_800_to_2500_nm": 22}, "ground_state": {"method": "r²SCAN", "program": "dft", "energy_above_hull_meV_per_atom": 37, "magnetic_order": "none"}, "notes_on_the_results": {"notes": ["The free electrons' plasma energy is 6.58 eV (6.8 across c and 6.0 along c). The plasmon is given for light polarised across c, where the crystal conducts best. That polarisation's ε₁ first rises through zero at 1.39 eV, but with an ε₂ of 12 that is too damped to count as a plasmon. The lowest zero that is sharp, or has little loss, is the plasmon at 13.29 eV.", "Up to 8 eV, the mean ε₂ of the transitions between bands has a local peak of 30 at 2.3 eV. For light polarised across c, the ε₂ of the transitions between bands is already over 1 at 0.3 eV, the lowest energy that is looked at, so no onset is given. A clear window, in which it stays under 1 just above the plasmon, is looked for only where the plasmon lies under 5 eV.", "At 633 nm, depending on the polarisation, it reflects 54% across c and 56% along c, a contrast of 2 points.", "Between 0.5 and 5 eV, a small sphere of it in water absorbs with its most prominent peak at 1.36 eV, where its cross-section for each volume is 12 μm² per μm³ and ε is −2.3 + 12i for the polarisation that absorbs most. By 5 eV that cross-section has risen further, to 41. The sphere's plasmon needs ε₁ near −3.5 and a small ε₂.", "From 3.12 eV to 4.89 eV, ε₁ is negative for one polarisation and positive for another, and that is the widest of several such stretches. But to count as hyperbolic it has to be larger in size than ε₂ in both, and no such range is 0.05 eV wide. Within that stretch it comes nearest at 4.04 eV, where ε is −4.8 + 16i across c and 3.0 + 14i along c."]}, "run_times": {"this_property": ["r²SCAN single point with independent-particle optics (8 atoms, 484 k-points, 242-point k-mesh for the optics, 136 bands, k·p interpolation between the k-points): 98 s on 4 vCPUs (AMD EPYC)."]}}